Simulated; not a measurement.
{"formula": "Cs2MgBr4", "space_group": "P2_1/m", "property": "spin–orbit splittings at the band edges", "method": {"name": "r²SCAN with spin–orbit coupling", "program": "dft", "known_error": "In our tests on 11 semiconductors with no atom heavier than tellurium, r²SCAN's split-off energies were typically 5% under the measured ones (in Carrier and Wei, arXiv:cond-mat/0403409), while its gaps are usually too narrow, and its spin splittings have had only one test against measurement (Sakano et al., arXiv:1205.3005)."}, "notes": ["The bands, and so the gap, were made self-consistent with spin–orbit coupling, with no atom moved.", "The crystal has an inversion, which with time reversal keeps every level twofold, so no band's spins are split.", "The remaining notes are on the crystal's structure and ground state.", "The gap of a halide in r²SCAN+rVV10 is typically 25 to 35% too narrow, by our tests."], "caution": "The crystal's structure or ground state is in some doubt; see the notes after the results.", "values": {"r²SCAN_gap_without_the_coupling_eV": 4.92, "r²SCAN_gap_with_the_coupling_eV": 4.84, "valence_top_at": "Γ", "conduction_bottom_at": "Γ", "valence_spin_splitting_meV": 0, "valence_spin_splitting_coefficient_α_eV_Å": 0, "conduction_spin_splitting_meV": 0, "conduction_spin_splitting_coefficient_α_eV_Å": 0}, "structure": {"cell": {"a": 7.271, "b": 7.629, "c": 10.323, "beta": 110.8}, "sites": [["Cs", "2e", 0.1598, 0.25, 0.3997], ["Cs", "2e", 0.3096, 0.25, 0.9723], ["Mg", "2e", 0.6784, 0.25, 0.7699], ["Br", "2e", 0.8449, 0.25, 0.0301], ["Br", "2e", 0.9171, 0.25, 0.6496], ["Br", "4f", 0.4589, 0.5081, 0.7085]], "relaxed_in": "r²SCAN+rVV10", "starting_structure": "a calculated one from the Alexandria database"}, "ground_state": {"method": "r²SCAN+rVV10", "program": "dft", "energy_above_hull_meV_per_atom": 30, "magnetic_order": "none"}, "notes_on_the_results": {"notes": ["Without the coupling, neither edge is a threefold level that lies clear of the other bands, so no split-off energy is given.", "The remaining notes are on the crystal's structure and ground state.", "Another structure of this formula, one built by analogy with a form of Cs₂CaBr₄, in space group I4/mmm, lies 16 meV per atom below the crystal."]}, "run_times": {"this_property": ["r²SCAN single point, 2 runs (14 atoms): 16 s (24 k-points) and 30 s (72 k-points) on 4 vCPUs (Intel Xeon).", "r²SCAN single point with band energies (14 atoms, 24 k-points, bands at 55 k-points): 25 s on 16 vCPUs (Intel Xeon).", "r²SCAN single point with band energies (14 atoms, 24 k-points, bands at 5 k-points): 21 s on 4 vCPUs (Intel Xeon).", "r²SCAN+SOC single point with band energies (14 atoms, 24 k-points, with a search for the band edges over many further k-points): 33 s on 16 vCPUs (Intel Xeon).", "Together these used 20 vCPU-minutes."]}}